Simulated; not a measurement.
{"material": "amorphous C₈₀H₁₅B₅ at 1.950 g/cm³", "nominal_atomic_percent": {"B": 5.0, "C": 80.0, "H": 15.0}, "how_its_cells_were_made": "Learned potentials (NEPs) cooled 6 melts of about 110 atoms (starting temperature 4000 K) at 35 to 140 K/ps, at the stated density. Of several coolings of each, the amorphous one of lowest energy was annealed by the learned potential PET-MAD. The amorphous ones were 6 from NEP89. VASP, in r²SCAN+rVV10 without spin, then relaxed each glass's atoms at 0 K. Springs hindered gas molecules from forming while it was hot. The density is an input. So fast a quench leaves far more dangling bonds than a real film has, and the composition may really crystallise or unmix.", "cell": "Number 2 of 6. One cell's values scatter about the glass's.", "atoms_in_the_cell": {"B": 6, "C": 88, "H": 16}, "structure": {"method": "A learned potential's quench, last relaxed in r²SCAN+rVV10 by our DFT code.", "cubic_cell_side_angstrom": 9.896, "positions_angstrom": {"B": [[7.72, 8.89, 6.71], [5.56, 1.89, 0.94], [2.01, 6.19, 2.26], [0.2, 6.23, 4.19], [5.57, 5.88, 0.2], [1.99, 0.55, 2.66]], "C": [[9.63, 3.67, 6.95], [0.36, 9.56, 7.45], [0.67, 3.64, 4.29], [5.34, 9.27, 1.64], [2.89, 9.67, 7.21], [6.49, 1.16, 8.44], [8.86, 7.7, 1.03], [4.49, 4.51, 6.56], [5.72, 8.09, 1.54], [7.26, 8.94, 5.24], [2.75, 9.52, 5.66], [7.89, 9.55, 9.72], [6.6, 2.24, 5.77], [8.67, 2.09, 3.61], [7.8, 2.14, 6.41], [0.13, 6.07, 7.14], [6.28, 5.13, 3.36], [7.75, 1.68, 7.74], [8.04, 7.91, 4.75], [2.51, 8.38, 1.11], [2.86, 4.94, 2.47], [9.19, 4.17, 9.53], [6.86, 9.61, 8.84], [8.99, 2.85, 5.99], [6.5, 2.11, 9.66], [7.88, 3.27, 3.06], [4.05, 1.35, 2.53], [6.03, 6.77, 1.39], [3.5, 3.1, 8.8], [9.31, 8.68, 2.02], [6.84, 5.88, 2.3], [5.27, 4.3, 0.39], [2.67, 8.05, 5.24], [6.24, 3.42, 4.98], [4.9, 3.22, 1.39], [6.03, 9.36, 4.65], [6.09, 7.27, 7.72], [9.15, 7.81, 8.53], [1.5, 0.29, 7.72], [0.9, 6.87, 3.0], [1.76, 1.57, 8.34], [3.21, 1.75, 8.45], [8.08, 5.46, 1.82], [3.9, 0.77, 7.79], [8.54, 4.06, 2.01], [9.63, 3.24, 8.39], [2.23, 5.07, 9.25], [5.35, 5.49, 4.34], [2.41, 7.0, 0.98], [9.18, 8.8, 7.38], [8.38, 0.69, 0.71], [3.87, 2.81, 2.24], [4.73, 3.92, 8.9], [9.63, 1.36, 2.7], [1.18, 2.8, 8.59], [2.47, 6.16, 9.79], [6.87, 3.84, 3.75], [8.65, 2.14, 8.62], [0.63, 8.2, 2.6], [8.84, 6.25, 0.89], [5.45, 6.2, 8.53], [2.73, 3.61, 2.74], [8.13, 2.09, 0.15], [5.3, 1.05, 7.5], [9.1, 0.27, 1.8], [6.65, 8.52, 7.85], [5.38, 4.46, 5.36], [8.66, 3.41, 0.64], [4.91, 5.05, 7.94], [1.05, 1.73, 2.75], [2.27, 3.74, 8.88], [9.43, 2.83, 4.69], [5.59, 1.26, 6.19], [6.14, 3.5, 9.24], [5.12, 0.38, 5.13], [9.57, 6.44, 8.42], [1.49, 3.04, 3.3], [8.89, 7.02, 4.63], [1.74, 9.03, 2.09], [8.63, 8.31, 9.7], [9.28, 5.62, 9.58], [3.71, 0.3, 4.74], [4.95, 0.7, 1.68], [3.28, 0.69, 3.53], [0.25, 4.87, 6.41], [3.83, 7.16, 5.41], [4.46, 6.61, 4.35], [0.6, 4.93, 4.99]], "H": [[7.98, 1.37, 4.06], [2.39, 8.05, 4.19], [4.19, 3.48, 6.74], [0.3, 6.95, 6.53], [3.1, 8.68, 7.62], [6.27, 6.89, 6.71], [3.85, 5.14, 2.06], [6.89, 4.05, 8.68], [1.77, 0.04, 5.41], [3.56, 5.02, 6.27], [5.71, 8.79, 3.79], [4.09, 6.9, 6.42], [4.23, 7.03, 3.37], [9.6, 4.12, 2.33], [3.11, 8.98, 0.43], [1.83, 7.61, 5.79]]}}, "density": {"method": "It's an input.", "g_per_cm3": 1.95}, "pressure": {"method": "The static pressure at that density, in r²SCAN+rVV10 by our DFT code.", "known_error": "It was within 1.5 GPa of VASP's in 19 films. It depends on the quench, and isn't a prediction of a deposited film's stress.", "gpa": 0.0}, "thermal_conductivity": {"method": "Calculated by the harmonic theory of Allen and Feldman, in r²SCAN+rVV10 without spin, by our plane-wave PAW DFT code. That relaxed the cell's atoms again at its volume, to 0.003 eV/Å, and found its force constants by perturbation theory, at 500 eV and the k-point (¼, ¼, ¼). They were interpolated to 4×4×4 wavevectors. The long-ranged forces of the Born charges are left out in this cell, where the filled and empty levels at that k-point, which may be a defect's, lie within 0.5 eV, and the levels there are smeared by 0.05 eV. A mode's diffusivity sums its couplings to the others by the heat flux, and we gave that sum's delta function a Gaussian's standard deviation of 2.6 meV, which is four spacings of the lower half of the modes. The modes have Bose–Einstein statistics, and the structure is frozen at every temperature. Anharmonicity, the long free paths of sound waves, any electrons' heat and a film's interfaces are left out.", "known_error": "It failed its check, and can read far too low. For 17 films of silicon nitride, silicon and carbon at room temperature, it gave a median 0.7 of the measured value, and 0.4 to 1.0 for eight in ten. It told them apart no better than one constant does. Hydrogenated silicon came out at a third of the measured value, and a bulk diamond-like carbon at under a tenth. Three carbon films read 0.8 to 1.5 at room temperature, and 0.4 to 0.9 at 100 K.", "cautions": ["Some of these results are doubtful; see the notes after them."], "at_300_k_w_per_m_k": 1.39, "along_x_y_and_z_at_300_k_w_per_m_k": [1.05, 1.82, 1.31], "by_temperature_w_per_m_k": {"100 K": 0.395, "150 K": 0.683, "200 K": 0.955, "250 K": 1.19, "300 K": 1.39, "400 K": 1.69, "500 K": 1.89, "600 K": 2.02}, "notes_on_the_results": {"cautions": ["In this cell, halving or doubling the Gaussian changes the value at 100 K by 11%."]}}, "run_times": ["r²SCAN+rVV10 relaxation, perturbation theory and Allen–Feldman sums in our DFT code (110 atoms): 482 s on 16 vCPUs (AMD EPYC)."]}